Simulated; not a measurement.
{"formula": "MgSO4·H2O", "space_group": "C2/c", "property": "point defect", "of": {"defect": "Al on Mg's site"}, "method": {"name": "r²SCAN supercell at one k-point, searched from several starting structures in PBEsol, corrected for its size, and set against HSE06's band edges", "program": "VASP 6.6.1, with our DFT code for the band edges and the permittivity, and pydefect 0.10.1 for the correction"}, "notes": ["Charges from +1 to −1 were calculated, in a supercell of 90 atoms whose images lie 10.3 Å apart. There, at one mean-value k-point, away from Γ, VASP relaxed twelve defect structures with PBEsol, and then, with r²SCAN, the best at each charge that the defect held. A relaxation stops, often at its first step in the second functional, once it is predicted to gain under 4 meV more in the first or 8 meV in the second, and that gain is counted. One that runs out of steps may have up to 50 meV left. The size correction (after Kumagai and Oba) uses a static permittivity of 4.5 to 7.8 by axis.", "Only the nearest neighbours are listed, so longer bonds may be left out.", "The remaining notes are on the crystal's structure and ground state.", "The gap in r²SCAN is typically 20 to 30% too narrow, by our tests."], "caution": "Some of these results are doubtful; see the notes after them.", "values": {"stable_charges": null, "transition_levels": null, "formation_energy_with_fermi_level_at_valence_band_top_eV": null, "formation_energy_with_fermi_level_in_mid_gap_eV": null}, "structure": {"cell": {"a": 6.783, "b": 7.775, "c": 7.507, "beta": 116.09}, "sites": [["Mg", "4c", 0.25, 0.25, 0], ["H", "8f", 0.0875, 0.0439, 0.7057], ["S", "4e", 0, 0.4113, 0.25], ["O", "4e", 0, 0.8812, 0.25], ["O", "8f", 0.0259, 0.3037, 0.1013], ["O", "8f", 0.1972, 0.477, 0.8466]], "relaxed_in": "r²SCAN", "starting_structure": "a measured one from the Crystallography Open Database"}, "ground_state": {"method": "r²SCAN", "program": "our DFT code", "energy_above_hull_meV_per_atom": 0, "magnetic_order": "none"}, "notes_on_the_results": {"notes": ["The band edges are HSE06's, by our DFT code, 7.7 eV apart. Aligned by the mean electrostatic potential, HSE06's valence-band top lies 0.86 eV below r²SCAN's, and its conduction-band bottom 0.39 eV above r²SCAN's, whose gap is 6.43 eV with the supercell's settings. Unless it is said below, a deep level stays put while those edges move, so its depth changes by that edge's shift.", "The defect's levels aren't settled, since the perfect crystal itself may gain by the distortion that the defect sets off.", "What follows is what came out all the same, and none of it is settled. As the Fermi level rises through the gap, the defect's charge goes from +1 to 0, then −1. (+1/0) lies 4.60 eV above the valence-band top and 3.07 eV below the conduction-band bottom: its electron traps itself on and around one S (one with 4 O neighbours). That comes from the closed shell's own orbital, counted from the band edge, which avoids the self-interaction that spreads such a carrier. This level moves with that edge, so HSE06's shift is no part of its depth. In our tests an electron that spreads this far over its neighbours came out up to 1 eV deeper than in HSE06, where that charge often wasn't stable. (0/−1) isn't settled: it comes out 5.94 eV above the valence-band top and 1.73 eV below the conduction-band bottom, but would move towards the trapped electron's level by as much as that one is too deep. The crossing (+1/−1) doesn't depend on that, and lies 5.27 eV above the valence-band top.", "At a charge of +1, it has 6 O at 1.87 to 1.99 Å, where Mg had 6 O at 2.02 to 2.15 Å. At a charge of −1, it has 1 H at 1.58 Å and 5 O at 1.91 to 1.97 Å, where Mg had 6 O at 2.02 to 2.15 Å (of which 1 O is now 3.72 Å away), and one O atom has moved 1.7 Å away from the defect's site. At a charge of 0 the defect has the trapped electron. 30% of its orbital is on one S, with 63% in all on four O nearby. The S's 4 bonds to O, of 1.45 to 1.52 Å, lengthen by between 0.02 and 0.68 Å. At one O, the angle between its two bonds closes from 148° to 127°. A bond forms between one H and one O, which close from 1.87 to 1.00 Å.", "Formation energy, not settled: 1.43 eV with the Fermi level in mid-gap (−2.40 eV at the valence-band top and 0.47 eV at the conduction-band bottom), under the conditions of growth that favour the defect most, with chemical potentials, counted from the elements at 0 K, of −5.28 eV for Al and −4.76 eV for Mg, in equilibrium with H₂ gas at 1000 K and 1 bar and solid Al(SO₄)(OH) from the Materials Project. Where the energy is below zero, the defect would form until it had moved the Fermi level.", "At a charge of 0 the defect can capture a hole from the valence-band top, which frees 4.60 eV. Its luminescence isn't settled, since its levels aren't, so these numbers are only for information. The atoms then move, by 4.7 amu^½ Å in mass-weighted distance, and give 3.92 eV to phonons, so the emission peaks at 0.69 eV. Of that relaxation, 0.46 eV is the correction for the cell's size, mostly for the ions' polarisation beyond it. The motion and its forces are only those within the cell. By the forces that set off that motion, the phonons' mean energy is 56 meV, and so the Huang–Rhys factor is 70. That makes the band 1.10 eV wide at half its height in the cold, and 1.24 eV at 300 K. The two states' parabolas cross 0.03 eV up, which is the classical barrier to capture without light. Any error in HSE06's gap passes into these energies."], "on_the_method": {"known_error": "Twenty donors' levels were 0.15 eV from measured ones on average, but the seven deeper than 0.1 eV were 0.4 off and the worst 1.4; formation energies were 0.5 eV off for Schottky and Frenkel pairs, nearly all in halides, and a like calculation of neutral oxygen vacancies was 0.8 eV off."}}, "run_times": {"this_property": ["Our DFT code, r²SCAN single point (18 atoms, 63 k-points): 14 s on 4 vCPUs (Intel Xeon).", "Our DFT code, HSE06 single point (18 atoms, 30 k-points): 28 s on 16 vCPUs (Intel Xeon).", "Our DFT code, r²SCAN single point with band energies (18 atoms, 135 k-points, bands at 4 k-points): 21 s on 4 vCPUs (Intel Xeon).", "Our DFT code, r²SCAN DFPT Γ-point phonons, permittivity and Born charges with their ground state (18 atoms, 63 k-points, further k-points of its own for the field's response): 24 s on 16 vCPUs (AMD EPYC).", "pydefect, finite-size charge corrections, 18 runs: 2 to 4 s each on 4 vCPUs (AMD EPYC), summing to 43 s.", "Its runs, timed or not, include those on the perfect crystal, and any on an element, but not those behind its hull of competing phases."]}}